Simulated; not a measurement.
{"formula": "Sr5Se4S", "space_group": "I4/mmm", "property": "effective masses", "method": {"name": "r²SCAN+rVV10 without spin–orbit coupling or phonons, as the bare bands' conductivity masses, averaged over each edge's carriers at 300 K", "program": "The DFT code and BoltzTraP2 26.3.1", "known_error": "In our tests against HSE06 with spin–orbit coupling, r²SCAN's mean masses were 8% off for the electrons of 12 semiconductors and 13% off for the holes of nine, which were mostly too light."}, "notes": ["A carrier's mass is the harmonic mean over directions.", "The distance to the next band is the least at one k-point, among the states within 0.1 eV of the edge.", "Spin–orbit coupling splits a degenerate valence top, and can make the holes' density-of-states mass lighter.", "Coordinates of k are in the reciprocal axes of the conventional cell.", "The remaining notes are on the crystal's structure and ground state.", "The gap in r²SCAN+rVV10 is typically 20 to 30% too narrow, by our tests."], "values": {"electron_mass_mₑ": 0.4, "electron_masses_by_direction_mₑ": {"in the ab plane": 0.39, "along c": 0.42}, "electron_density_of_states_mass_mₑ": 0.92, "effective_density_of_conduction_states_at_300_K_per_cm3": 2.2e+19, "conduction_bottom_at": "zone-boundary point k = (0, 0, 1)", "distance_to_the_next_conduction_band_eV": 0.06, "hole_mass_mₑ": 0.85, "hole_masses_by_direction_mₑ": {"in the ab plane": 0.68, "along c": 1.7}, "hole_density_of_states_mass_mₑ": 1.6, "effective_density_of_valence_states_at_300_K_per_cm3": 4.9e+19, "valence_top_at": "Γ", "distance_to_the_next_valence_band_eV": 0.0}, "structure": {"cell": {"a": 4.384, "c": 30.978}, "sites": [["Sr", "2a", 0, 0, 0], ["Sr", "4e", 0, 0, 0.1998], ["Sr", "4e", 0, 0, 0.4022], ["Se", "4e", 0, 0, 0.0992], ["Se", "4e", 0, 0, 0.3008], ["S", "2b", 0, 0, 0.5]], "relaxed_in": "r²SCAN+rVV10", "starting_structure": "a calculated one from the Alexandria database"}, "ground_state": {"method": "r²SCAN+rVV10", "program": "dft", "energy_above_hull_meV_per_atom": 7, "magnetic_order": "none"}, "notes_on_the_results": {"notes": ["Two bands meet at the valence top."]}, "run_times": {"this_property": ["r²SCAN+rVV10 single point with band energies (10 atoms, 49 k-points, bands at 30 k-points): 14 s on 4 vCPUs (AMD EPYC).", "r²SCAN+rVV10 single point with band energies, 5 runs (10 atoms, 49 k-points): from 10 s (bands at 104 k-points) to 26 s (bands at 320 k-points) on 16 vCPUs (AMD EPYC), summing to 98 s.", "BoltzTraP2, band interpolation and Boltzmann transport (10 atoms, 10 bands, 544 irreducible k-points): 12 s on 4 vCPUs (Intel Xeon).", "Together these used 28 vCPU-minutes."]}}